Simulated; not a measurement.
{"formula": "Ca7Ge6", "space_group": "Pnma", "property": "Bader charges", "method": {"name": "r²SCAN, with Bader's analysis of the density", "program": "our DFT code", "known_error": "In our tests on over 100 crystals, our DFT code's and VASP's mean charges of an element differed by 0.01 e in the median, and by about 0.3 e at most, in perchlorates, where our DFT code's match a calculation with all the electrons."}, "notes": ["Sites are numbered by element in the order of the structure's list, and are given only where an element's atoms differ by 0.05 e or more.", "A Bader charge is not an oxidation state: in a salt it's usually smaller, and in an alloy it also counts how the atoms share the space.", "Our own script averages the atoms' charges, and gives any maximum of the density on a bond between two like atoms of a non-metal or metalloid to those atoms.", "Electrons between the atoms, as in an electride, count as an atom's unless the density has a maximum there."], "caution": "The crystal's structure or ground state is in some doubt; see the notes after the results.", "values": {"mean_charges_e": {"Ca": 1.35, "Ge": -1.58}, "charges_of_unlike_sites_e": {"Ca1": 1.31, "Ca2": 1.33, "Ca3": 1.38, "Ca4": 1.36, "Ge1": -1.69, "Ge2": -1.77, "Ge3": -1.2, "Ge4": -1.79}, "mean_basin_volumes_Å3": {"Ca": 15.4, "Ge": 37.5}}, "structure": {"cell": {"a": 7.386, "b": 22.338, "c": 8.07}, "sites": [["Ca", "4c", 0.186, 0.25, 0.0173], ["Ca", "8d", 0.0175, 0.1627, 0.6786], ["Ca", "8d", 0.1453, 0.6437, 0.8169], ["Ca", "8d", 0.1651, 0.5183, 0.1788], ["Ge", "4c", 0.078, 0.25, 0.3769], ["Ge", "4c", 0.3102, 0.25, 0.6039], ["Ge", "8d", 0.0036, 0.5544, 0.5402], ["Ge", "8d", 0.1851, 0.0976, 0.9722]], "relaxed_in": "r²SCAN", "starting_structure": "a measured one from the Crystallography Open Database"}, "ground_state": {"method": "r²SCAN", "program": "our DFT code", "energy_above_hull_meV_per_atom": 14, "magnetic_order": "ferromagnetic", "kind_of_order_is_decided_in_this_method": false}, "notes_on_the_results": {"notes": ["The remaining notes are on the crystal's structure and ground state.", "The magnetic order is undecided, since a rougher run with opposed spins, which are slight within the atomic spheres, ended near or below parallel spins and wasn't followed up. DFT often gives a metal weak moments that the real one lacks, so this one's may not be real."]}, "run_times": {"this_property": ["Our DFT code, r²SCAN single point with Bader charges (52 atoms, 72 k-points, spin-polarised): 9.0 min on 16 vCPUs (AMD EPYC)."]}}